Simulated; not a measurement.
{"formula": "CaSbO2At", "space_group": "Cmcm", "property": "relaxed structure and formation energy", "method": {"name": "r²SCAN", "program": "our DFT code", "known_error": "On oxides and halides in our tests, it missed measured formation enthalpies by 0.07 eV per atom and volumes by 1% on average."}, "notes": ["A learned potential took the relaxation's first steps, and DFT finished it. No distortion of lower symmetry was looked for, except any that an order of spins or orbitals brings, so the crystal may be unstable against one.", "The values with spin–orbit coupling rest on a further run, with no atom moved. All the others leave it out. In our tests on six compounds, our DFT code and VASP differed by 0.01 eV per atom on average in the coupling's effect on the formation energy.", "The hull is built from a list of measured and predicted phases of these elements, in the same method. Most of those were relaxed by a learned potential and then loosely by DFT, which in a few left the potential's cell as it was.", "Our list of phases has no other structure of this formula, so none was compared.", "Nearly all the compounds of At from which the hull is built are copies of like elements' compounds, so a missing competing phase is likelier than usual.", "Spin–orbit coupling, left out unless a result names it, is strong in At. In our r²SCAN tests it raised four astatides' formation energies by 0.2 eV per At atom, lowered KAtF₄'s by as much, and narrowed the astatides' gaps by up to 0.9 eV.", "Astatine has no stable isotope, so this crystal is radioactive.", "The gap in r²SCAN is typically 20 to 30% too narrow, by our tests.", "With spin–orbit coupling a gap in r²SCAN is usually too narrow, so it needn't be nearer the real one than the gap without."], "values": {"formation_energy_eV_per_atom": -1.932, "energy_above_hull_meV_per_atom": 0, "band_gap_eV": 2.68, "gap_is_direct": false, "least_direct_gap_eV": 3.19, "density_g_per_cm3": 6.25, "volume_Å3_per_atom": 21.46, "magnetic_order": "none", "formation_energy_with_spin_orbit_eV_per_atom": -1.882, "band_gap_with_spin_orbit_eV": 2.29, "least_direct_gap_with_spin_orbit_eV": 2.47, "dimensions_of_bonding": 3, "is_polar": false, "nearest_neighbours_Å": {"Sb–O": 2.12, "Ca–O": 2.38, "Ca–At": 3.46}, "neighbours": {"Ca": "4 O at 2.38 Å, 4 At (2 at 3.46 and 2 at 3.72 Å), 2 Sb at 3.56 Å and 2 Ca at 3.61 Å [CaO₄At₄ square antiprism; 1 more At at 4.42 Å]", "Sb": "4 O at 2.12 Å, 2 Sb at 3.35 Å, 2 Ca at 3.56 Å and 4 At (2 at 3.67 and 2 at 3.79 Å) [1 more At at 4.50 Å]", "O": "2 Sb at 2.12 Å (104° apart) and 2 Ca at 2.38 Å", "At": "4 Ca (2 at 3.46 and 2 at 3.72 Å) and 4 Sb (2 at 3.67 and 2 at 3.79 Å)"}, "lowest_mixture_of_other_formulas": [{"formula": "Ca2Sb2O7", "space_group": "Imma", "share_of_atoms": 0.629, "formation_energy_eV_per_atom": -2.36, "structure_is_from": "the Materials Project"}, {"formula": "CaAt2", "space_group": "P-3m1", "share_of_atoms": 0.257, "formation_energy_eV_per_atom": -1.601, "structure_is_by_analogy": true}, {"formula": "Sb", "share_of_atoms": 0.076}, {"formula": "SbAt3", "space_group": "R-3", "share_of_atoms": 0.038, "formation_energy_eV_per_atom": -0.24, "structure_is_by_analogy": true}], "energy_above_that_mixture_meV_per_atom": -28}, "structure": {"cell": {"a": 5.716, "b": 13.608, "c": 5.517}, "sites": [["Ca", "4c", 0, 0.0855, 0.25], ["Sb", "4c", 0, 0.4299, 0.25], ["O", "8e", 0.2724, 0, 0], ["At", "4c", 0, 0.7608, 0.25]], "relaxed_in": "r²SCAN", "before_relaxation": {"source": "a guess, made by putting other elements into another crystal's structure, with its cell estimated from like compounds, by learned potentials and a fit to DFT's volumes", "space_group": "Cmcm", "cell": {"a": 5.724, "b": 13.425, "c": 5.535}, "sites": [["Ca", "4c", 0, 0.0837, 0.25], ["Sb", "4c", 0, 0.4296, 0.25], ["O", "8e", 0.2728, 0, 0], ["At", "4c", 0, 0.7573, 0.25]]}}, "notes_on_the_results": {"notes": ["Through its 4 O, Ca shares edges with 2 Ca and 2 Sb, and corners with 4 Sb. Through its 4 O, Sb shares edges with 2 Ca and 2 Sb, and corners with 4 Ca. That count leaves out At.", "The formation energy is relative to fcc Ca, rhombohedral Sb, O₂ molecules and solid At₂ (a calculated form, as the solid has never been made).", "The relaxed crystal is itself among the listed phases, one built by analogy with a form of CaSbO₂I.", "No moments survive from a start with parallel spins.", "The band gap is indirect, from the zone-boundary point k = (0.5, 0.5, 0.5) to a point near k = (0.2, 0, 0). The least direct gap lies at a point near k = (0.2, 0, 0). Here k is in the reciprocal axes of the conventional cell."]}, "run_times": {"relaxation_and_ground_state": ["The learned potential PET-MAD, first guess at the structure, which DFT may not use (10 atoms): 18 s on 4 vCPUs (Intel Xeon).", "Our DFT code, r²SCAN single point, 2 runs (10 atoms): 8 s (36 k-points) and 29 s (48 k-points, spin-polarised) on 4 vCPUs (Intel Xeon).", "Our DFT code, r²SCAN relaxation (10 atoms, 48 k-points, 15 steps): 2.1 min on 4 vCPUs (Intel Xeon).", "Our DFT code, r²SCAN relaxation (10 atoms, 200 k-points, 2 steps): 7 s on 16 vCPUs (AMD EPYC).", "Our DFT code, r²SCAN single point with band energies, 2 runs (10 atoms, 48 k-points): 20 s (bands at 27 k-points) and 23 s (bands at 60 k-points) on 4 vCPUs (Intel Xeon).", "Our DFT code, r²SCAN+SOC single point with band energies, 2 runs (10 atoms, 36 k-points): 30 s (bands at 11 k-points) and 2.7 min (with a search for the band edges over many further k-points) on 16 vCPUs (Intel Xeon).", "Together these used 68 vCPU-minutes."]}}